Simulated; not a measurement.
{"formula": "C8H18N2NiP2S2", "space_group": "P2_1/c", "property": "orbital make-up of the electronic states", "method": {"name": "r²SCAN+rVV10, with Löwdin's projections of the states", "program": "our DFT code", "known_error": "In our tests on 61 crystals, our DFT code and VASP agreed within 0.05 eV on a centre and 1 point on a share nine times in ten, but another choice of orbitals often changes a share by 10 to 60% of itself, and typically moves a centre by 0.1 eV, or by 0.3 for an early metal's d and 0.7 for a metal's p."}, "notes": ["Our DFT code projects the states on free atoms' orbitals, made orthogonal by Löwdin's method, and our own script averages over energy, so counts and shares are approximate.", "A shell's centre is the mean energy of the middle 80% of its filled states, over all its element's atoms, and its marks are the means around their 10% and 90% points. Its count includes its share of the bonds, so a formally empty shell has one too.", "What a shell has below the lowest energy that is counted, as in the 2s bands of N, O and F, is left out, so its count can be short.", "Energies are from the valence-band top, and states are counted down to −12 eV. A shell may have gaps between its marks, so its centre is a mean and needn't be a level. Weight in a distant band can pull a mark far out, and the centre too.", "The shares of the highest filled and the lowest empty state are means over any states that are degenerate with them. Those within 0.3 eV can differ, since a flatter band nearby can outweigh that state.", "The rest of the states lies in shells that aren't named, such as most elements' outer s, or in no orbital, as between the atoms. Most metals' empty p shells aren't projected on, so their neighbours' counts and shares take in part of that weight.", "The remaining notes are on the crystal's structure and ground state.", "In a crystal of molecules, the gap in r²SCAN+rVV10 was typically 35 to 45% narrower than by G₀W₀ in our tests."], "values": {"filled_shells": {"N 2p": {"electrons_per_atom": 3.8, "centre_eV": -4.95, "lower_mark_eV": -8.2, "upper_mark_eV": -0.9}, "H 1s": {"electrons_per_atom": 0.6, "centre_eV": -5.89, "lower_mark_eV": -7.8, "upper_mark_eV": -4.1}, "Ni 3d": {"electrons_per_atom": 8.7, "centre_eV": -1.5, "lower_mark_eV": -4.7, "upper_mark_eV": -0.2}, "C 2p": {"electrons_per_atom": 3.2, "centre_eV": -5.54, "lower_mark_eV": -7.5, "upper_mark_eV": -3.7}, "P 3p": {"electrons_per_atom": 2.4, "centre_eV": -4.45, "lower_mark_eV": -7.1, "upper_mark_eV": -1.8}, "S 3p": {"electrons_per_atom": 4.3, "centre_eV": -2.44, "lower_mark_eV": -6.1, "upper_mark_eV": -0.5}}, "shares_within_0.3_eV_of_the_valence_band_top_percent": {"Ni 3d": 59, "S 3p": 26, "N 2p": 9, "C 2p": 2, "P 3p": 1, "the rest": 3}, "shares_within_0.3_eV_of_the_conduction_band_bottom_percent": {"Ni 3d": 45, "P 3p": 19, "N 2p": 6, "H 1s": 4, "C 2p": 3, "S 3p": 1, "the rest": 21}, "shares_of_the_highest_filled_state_percent": {"Ni 3d": 56, "S 3p": 30, "N 2p": 9, "C 2p": 1, "P 3p": 1, "the rest": 3}, "shares_of_the_lowest_empty_state_percent": {"Ni 3d": 46, "P 3p": 16, "N 2p": 6, "H 1s": 5, "C 2p": 3, "S 3p": 1, "the rest": 23}}, "structure": {"cell": {"a": 6.24, "b": 6.858, "c": 17.321, "beta": 111.61}, "sites": [["N", "4e", 0.2027, 0.1333, 0.968], ["H", "4e", 0.0794, 0.022, 0.5681], ["H", "4e", 0.1167, 0.5449, 0.3125], ["H", "4e", 0.1187, 0.0284, 0.675], ["H", "4e", 0.1197, 0.615, 0.7085], ["H", "4e", 0.1508, 0.5977, 0.9027], ["H", "4e", 0.16, 0.1118, 0.2621], ["H", "4e", 0.4983, 0.2538, 0.7258], ["H", "4e", 0.5089, 0.2398, 0.6241], ["H", "4e", 0.4761, 0.5286, 0.3275], ["Ni", "2a", 0, 0, 0], ["C", "4e", 0.036, 0.1007, 0.6151], ["C", "4e", 0.0688, 0.0382, 0.203], ["C", "4e", 0.3408, 0.2086, 0.9465], ["C", "4e", 0.4493, 0.1745, 0.1653], ["P", "4e", 0.1385, 0.1507, 0.1206], ["S", "4e", 0.4722, 0.6868, 0.0842]], "relaxed_in": "r²SCAN+rVV10", "starting_structure": "a measured one from the Crystallography Open Database"}, "ground_state": {"method": "r²SCAN+rVV10", "program": "our DFT code", "energy_above_hull_meV_per_atom": 127, "magnetic_order": "none"}, "notes_on_the_results": {"notes": ["The remaining notes are on the crystal's structure and ground state.", "Its volume ends 9% smaller than in the measured structure from which it began. The calculation leaves out thermal and zero-point expansion."]}, "run_times": {"this_property": ["Our DFT code, r²SCAN+rVV10 single point with density of states (66 atoms, 48 k-points, 288-point k-mesh for the density of states): 95 s on 16 vCPUs (AMD EPYC)."]}}